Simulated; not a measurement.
{"formula": "Sr5Zn5Ga2", "space_group": "C2/m", "property": "orbital make-up of the electronic states", "method": {"name": "r²SCAN, with Löwdin's projections of the states", "program": "our DFT code", "known_error": "In our tests on 61 crystals, our DFT code and VASP agreed within 0.05 eV on a centre and 1 point on a share nine times in ten, but another choice of orbitals often changes a share by 10 to 60% of itself, and typically moves a centre by 0.1 eV, or by 0.3 for an early metal's d and 0.7 for a metal's p."}, "notes": ["Our DFT code projects the states on free atoms' orbitals, made orthogonal by Löwdin's method, and our own script averages over energy, so counts and shares are approximate.", "A shell's centre is the mean energy of the middle 80% of its filled states, over all its element's atoms, and its marks are the means around their 10% and 90% points. Its count includes its share of the bonds, so a formally empty shell has one too.", "In our tests against measurement (in arXiv:1505.05245 and arXiv:2007.11150), r²SCAN put the d states of Zn and Cd 1.6 to 3.2 eV too high.", "Energies are from the Fermi level, and states are counted down to −17 eV. A shell may have gaps between its marks, so its centre is a mean and needn't be a level. Weight in a distant band can pull a mark far out, and the centre too.", "Densities of states are of both spins, and are converged to about 5%, except beside narrow peaks and in dips. Those at the Fermi level are averaged over about 0.1 eV, so beside a steep edge they take in its tail.", "The rest of the states lies in shells that aren't named, such as most elements' outer s, or in no orbital, as between the atoms. Most metals' empty p shells aren't projected on, so their neighbours' counts and shares take in part of that weight.", "The empty d shell of Sr is projected on for the shares, and not for the counts.", "The d shell of Sr is wide enough to take in part of the neighbours' states, so its weight at the Fermi level can be too high."], "structure": {"cell": {"a": 16.502, "b": 4.456, "c": 12.479, "beta": 132.06}, "sites": [["Sr", "2a", 0, 0, 0], ["Sr", "4i", 0.1067, 0, 0.4175], ["Sr", "4i", 0.1967, 0, 0.8179], ["Zn", "2d", 0, 0.5, 0.5], ["Zn", "4i", 0.2521, 0, 0.326], ["Zn", "4i", 0.4515, 0, 0.1552], ["Ga", "4i", 0.3461, 0, 0.737]], "relaxed_in": "r²SCAN", "starting_structure": "a calculated one from the Alexandria database"}, "values": {"filled_shells": {"Zn 3d": {"electrons_per_atom": 10.0, "centre_eV": -7.25, "lower_mark_eV": -7.4, "upper_mark_eV": -7.1}, "Ga 4s": {"electrons_per_atom": 1.7, "centre_eV": -5.94, "lower_mark_eV": -7.8, "upper_mark_eV": -2.3}, "Ga 4p": {"electrons_per_atom": 3.6, "centre_eV": -1.58, "lower_mark_eV": -4.5, "upper_mark_eV": -0.2}}, "states_at_the_fermi_level_per_eV_per_atom": 0.7, "mean_states_per_eV_per_atom_in_ranges_from_the_fermi_level": {"−1.5 to 0 eV": 0.58, "−0.3 to 0 eV": 0.72, "0 to 0.3 eV": 0.58, "0 to 1.5 eV": 0.61}, "shares_at_the_fermi_level_percent": {"Sr 4d": 46, "Ga 4p": 25, "the rest": 28}, "states_at_the_fermi_level_per_eV_per_atom_of_its_element": {"Sr 4d": 0.78, "Zn 3d": 0.008, "Ga 4s": 0.02, "Ga 4p": 1.04}}, "ground_state": {"method": "r²SCAN", "program": "our DFT code", "energy_above_hull_meV_per_atom": 78, "magnetic_order": "none"}, "notes_on_the_results": {"notes": ["Within 1.5 eV of the Fermi level the density of states, per eV and atom and averaged over about 0.1 eV, is highest (0.83) at −0.40 eV. Within 1.5 eV of the Fermi level it is lowest (0.35) at −1.35 eV."]}, "run_times": {"this_property": ["Our DFT code, r²SCAN single point with density of states, 2 runs (12 atoms, 9×9×9 k-mesh, 16×16×16 k-mesh for the density of states): 4.5 min each on 16 vCPUs (AMD EPYC).", "Of these, the runs added for the analysis of the shells (methods run: r²SCAN) used 72 vCPU-minutes.", "Of these, the runs added for the analysis of the Fermi level (methods run: r²SCAN) used 73 vCPU-minutes.", "A calculation may also rest on runs that weren't added for it."]}}